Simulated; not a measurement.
{"material": "amorphous Ta₀.₈Sc₀.₂O₁.₆₇N₀.₄₂ on Si", "family": "amorphous insulators on silicon, germanium and other cubic channels", "design": {"channel": "Si", "host": "Ta", "guest": "Sc", "share": 0.2, "nitrogen": 0.2}, "what": "band alignment of amorphous Ta₀.₈Sc₀.₂O₁.₆₇N₀.₄₂ and Si(001), as the mean of 10 stacks", "method": "A stack is periodic, with two abrupt interfaces on Si(001), and has no native oxide, interlayer, hydrogen or fixed charge. The insulator has just enough extra anions to take the electrons of the faces' cut bonds. The insulator was melted and quenched between the faces by the learned potential PET-MAD, with every mass set to 25 u, under restraints that keep the channel whole, its back bonds free of anions, the anions apart and the film unpolarised. Then r²SCAN relaxed it for up to about eight steps at one k-point, with the channel's inner planes held, and lined up the two sides by the potentials at their atoms. The insulator's edges are medians over 6 cells of the glass alone, which PET-MAD quenched and r²SCAN relaxed. They are from PBE0 with 1/ε∞ of exact exchange, in one snapshot of PET-MAD's zero-point and 300 K vibrations. The channel's edges are HSE06's at r²SCAN's lattice, with the valence edge raised as spin–orbit coupling raises r²SCAN's. The code is our DFT code, but for the channel's lattice and spin–orbit shift and the glass's ε∞, which are VASP's. The optical permittivity is from r²SCAN in VASP.", "check_against_measurements": {"summary": "This method failed its check, against internal photoemission from one group on 12 channels and photoemission from seven groups on silicon. Between channels, a change in the insulator's conduction edge over the channel's valence edge was 0.68 eV off (root mean square), where 0.5 was allowed and predicting no change gives 0.70. A change of insulator was 0.69 eV off for electrons, against 0.64, and 0.87 for holes, against 0.92. Without silica, both were about twice as far off as predicting no change. Against internal photoemission, the conduction edges of insulators other than silica lay 0.5 eV too low on silicon, on average, and 0.5 eV too high on germanium. Barriers for holes were 0.7 eV too high on average, and Al₂O₃'s and HfO₂'s on silicon 0.9 to 2.3 eV too high. Nine of the alloy channels weren't compared, SiGe among them. The channel's gap, which the barrier for electrons subtracts, is unchecked, as are the density, the permittivity and the bonds.", "properties": {}}, "caveats": ["The potential feels no long-range field, and it sets where the ions near the interface end up, and so the interface's dipole. Melting eight pairs again in r²SCAN moved their mean barriers by up to 0.7 eV, and the standard errors leave that out.", "A stack has a gap if r²SCAN gives it over 0.3 eV at its one k-point. The others are averaged in, and the mean is unsound if they are the majority.", "By our own rule, a cell is partly crystallised if its cations' strongest Bragg peak is over half a perfect crystal's. Glassy ones have 0.15 to 0.4 of it, and some lie between.", "The hybrid's gaps of these glasses can miss those of real films by about 2 eV either way. Silica's is 9.9 eV against a measured 8.9 (Afanas'ev and Stesmans, 2000)."], "against_photoemission": "This very pair wasn't compared. In the check's Ta₂O₅ on Si, the barrier for holes is 0.53 eV above one group's measured value. Nitrogen moves the valence edge, and this design may miss by another amount.", "percent_of_stacks_with_a_gap": 90.0, "channel_gap_ev": 1.117, "values": {"electron_barrier_ev": 0.423, "hole_barrier_ev": 2.696, "insulator_gap_ev": 4.236, "density_g_cm3": 7.063, "optical_permittivity": 4.801}, "standard_errors_of_sampling": {"electron_barrier_ev": 0.113, "hole_barrier_ev": 0.118, "insulator_gap_ev": 0.072, "density_g_cm3": 0.081, "optical_permittivity": 0.072}, "standard_deviation_between_stacks_ev": 0.32, "with_the_glass_edges_from": {"r2scan": {"electron_barrier_ev": -0.049, "hole_barrier_ev": 2.091}, "hse06": {"electron_barrier_ev": 0.306, "hole_barrier_ev": 2.574}, "dielectric_dependent_pbe0_at_rest": {"electron_barrier_ev": 0.555, "hole_barrier_ev": 2.755}}, "partly_crystallised_but_counted_with_the_rest": {"stacks": "0 of 10", "cells_of_the_glass": "0 of 6"}, "definitions": "The barrier for holes is the channel's valence edge less the insulator's, and that for electrons is the insulator's conduction edge less the channel's. By our own rule, the glass's valence edge passes over one filled level for every 20 anions, which in oxides usually puts it 0.2 to 0.7 eV under the highest, and with nitrogen can put it further. Its conduction edge passes over up to as many empty levels that are spread over fewer than ten atoms.", "run_times": ["r²SCAN and HSE06 on the channel's crystal in our DFT code (8 atoms): 26 s on 16 vCPUs (Intel Xeon).", "melt, quench and vibrations of the glass with PET-MAD, 6 runs (96 atoms): 1,120 to 2,317 s each on 4 vCPUs (AMD EPYC, Intel Xeon).", "r²SCAN relaxation of the glass in our DFT code, 6 runs (96 atoms): 196 to 384 s each on 16 vCPUs (AMD EPYC, Intel Xeon).", "levels of the glass in our DFT code, once with HSE06 and twice with dielectric-dependent PBE0, 6 runs (96 atoms): 262 to 320 s each on 16 vCPUs (AMD EPYC, Intel Xeon).", "melt and quench of the insulator on the channel with PET-MAD, 10 runs (214 atoms): 662 to 1,153 s each on 16 vCPUs (AMD EPYC, Intel Xeon).", "r²SCAN relaxation of the stack in our DFT code, 10 runs (214 atoms): 136 to 565 s each on 16 vCPUs (AMD EPYC, Intel Xeon)."]}